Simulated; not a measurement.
{"formula": "ScCoPtIn", "space_group": "F-43m", "property": "plasma frequency and Fermi velocity", "method": {"name": "r²SCAN", "program": "The DFT code and BoltzTraP2 26.3.1", "known_error": "In our tests on 28 metals, its plasma frequencies missed the measured ones by 13% in the median and were mostly too high, most of all in the magnets Fe and FeSn, at 1.7 and 2.6 times the measured."}, "notes": ["BoltzTraP2 interpolated the bands from 160 irreducible k-points. The sums over the Fermi surface are at 300 K, without spin–orbit coupling, averaged over magnetic domains. The plasma frequency is Drude's, unscreened. All electrons are taken to have one mean free path λ, which isn't calculated. Correlations that make electrons heavier are left out.", "These are the figures of the magnetic order that is given, and can change much with that order.", "The remaining notes are on the crystal's structure and ground state.", "r²SCAN puts the magnetic metals Cr, Fe and Co too low in energy beside many of their compounds, so one that has been made can seem unstable, most of all where that element is among its competing phases.", "r²SCAN can give a metal moments that are too large, or that the real one lacks, and can choose the wrong order."], "caution": "The crystal's structure or ground state is in some doubt; see the notes after the results.", "values": {"plasma_frequency_eV": 4.12, "rms_fermi_velocity_1e5_m_per_s": 6.34, "resistivity_times_mean_free_path_1e-16_ohm_m2": 18.7}, "structure": {"cell": {"a": 6.425}, "sites": [["Sc", "4a", 0, 0, 0], ["Co", "4c", 0.25, 0.25, 0.25], ["Pt", "4d", 0.75, 0.75, 0.75], ["In", "4b", 0.5, 0.5, 0.5]], "relaxed_in": "r²SCAN", "starting_structure": "a calculated one from the Open Quantum Materials Database"}, "ground_state": {"method": "r²SCAN", "program": "dft", "energy_above_hull_meV_per_atom": 66, "magnetic_order": "antiferromagnetic"}, "notes_on_the_results": {"notes": ["On their own k-mesh, these sums have 0.27 states per eV and atom at the Fermi level.", "The remaining notes are on the crystal's structure and ground state.", "In its magnetic order, a distortion strains the crystal by up to 0.2%, which is averaged out in the structure that is given."]}, "run_times": {"this_property": ["r²SCAN single point with band energies, 3 runs (8 atoms, 640 k-points, spin-polarised): from 13 s (bands at 160 k-points) to 70 s (bands at 320 k-points) on 16 vCPUs, summing to 98 s.", "BoltzTraP2, band interpolation and Boltzmann transport, 2 runs (8 atoms, 10 bands): 6 s (60 irreducible k-points) and 7 s (160 irreducible k-points) on 4 vCPUs (AMD EPYC).", "Together these used 27 vCPU-minutes."]}}